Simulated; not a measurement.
{"formula": "SnCl2", "space_group": "Pnma", "property": "relaxed structure and ground state", "method": {"name": "revPBE", "program": "dft", "in_general": "The crystal is relaxed with density functional theory in a plane-wave PAW code, using revPBE, a GGA functional, with spin. DFT starts from a learned potential's guess (PET-MAD or PET-OMat) where that lies near the starting structure, and from the starting structure too where the guess goes far. A few collinear magnetic orders are tried wherever a moment survives, and the relaxation keeps the starting symmetry unless such an order lowers it. All this is at 0 K, for perfectly ordered crystals, without zero-point energy, spin–orbit coupling, a Hubbard U or long-range dispersion forces."}, "caution": "Some of these results are doubtful; see the notes after them.", "structure": {"cell": {"a": 13.872, "b": 4.261, "c": 9.065}, "sites": [["Sn", "4c", 0.132, 0.25, 0.0599], ["Cl", "4c", 0.016, 0.25, 0.8348], ["Cl", "4c", 0.2705, 0.25, 0.4373]], "relaxed_in": "revPBE", "starting_structure": "a measured one from the Crystallography Open Database", "before_relaxation": {"space_group": "Pnma", "cell": {"a": 7.793, "b": 4.43, "c": 9.207}, "sites": [["Sn", "4c", 0.231, 0.25, 0.074], ["Cl", "4c", 0.022, 0.25, 0.845], ["Cl", "4c", 0.144, 0.25, 0.425]]}}, "values": {"volume_Å3_per_atom": 44.65, "density_g_per_cm3": 2.35, "formation_energy_eV_per_atom": -0.995, "band_gap_eV": 2.92, "least_direct_gap_eV": 2.94, "magnetic_order": "none"}, "measured": ["The calculation began from the structure of COD 2310517 (Acta Crystallographica 14, 1002, 1961)."], "notes_on_the_results": {"notes": ["Relaxed SnCl₂: space group Pnma, 12 atoms in the primitive cell, 44.65 Å³ per atom, 2.35 g/cm³", "Neighbours: Sn has 5 Cl (1 at 2.60, 2 at 2.76 and 2 at 3.11 Å). Cl1 has 3 Sn (1 at 2.60 and 2 at 3.11 Å). Cl2 has 2 Sn at 2.76 Å (101° apart).", "The strongest bonds, judged by their lengths, form chains, and the shortest contact between those is Sn–Cl at 3.11 Å.", "DFT ends in this structure from a learned potential's guess, which lay near the starting structure.", "Formation energy: −0.995 eV per atom, from grey Sn (space group Fd-3m) and Cl₂ molecules.", "Magnetism: no moments survive from a start with parallel spins.", "Band gap (revPBE): 2.92 eV, indirect, from a point near k = (0, 0.15, 0) to Γ. At their nearest, the two edges' k-points lie 0.22 Å⁻¹ apart. The least direct gap is 2.94 eV, at Γ. Here k is in the reciprocal axes of the conventional cell."], "on_the_method": {"caveats": ["Its layers, chains or molecules are all but unbound in this functional, so its volume probably depends on where the relaxation stopped."]}}, "run_times": {"this_calculation": ["revPBE single point (12 atoms, 36 k-points, spin-polarised): 8 s on 4 vCPUs (AMD EPYC).", "revPBE relaxation, unconverged (12 atoms, 36 k-points, 30 steps): 1.8 min on 4 vCPUs (AMD EPYC).", "revPBE relaxation, 2 runs (12 atoms, 20 k-points): 14 s (2 steps) and 2.5 min (24 steps) on 4 vCPUs (AMD EPYC).", "revPBE relaxation (12 atoms, 72 k-points, 2 steps): 11 s on 16 vCPUs (Intel Xeon).", "revPBE single point with band energies (12 atoms, 20 k-points, bands at 61 k-points): 5 s on 16 vCPUs (AMD EPYC).", "revPBE single point with band energies (12 atoms, 20 k-points, bands at 21 k-points): 14 s on 4 vCPUs (Intel Xeon).", "Together these used 24 vCPU-minutes."]}}